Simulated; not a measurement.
{"formula": "Cd4TeSe2S", "space_group": "I-42m", "property": "point defect", "of": {"defect": "F on Se's site"}, "method": {"name": "HSE06 supercell at one k-point, with the atoms held where r²SCAN+rVV10 left them after a search in PBEsol, and corrected for its size", "program": "VASP 6.6.1, with our DFT code for the band gap and the permittivities, and pydefect 0.10.1 for the correction"}, "notes": ["Charges from +1 to −1 were calculated, in a supercell of 48 atoms whose images lie 11.5 Å apart. There, at one mean-value k-point, away from Γ, VASP relaxed twelve defect structures with PBEsol, and then, with r²SCAN+rVV10, the best at each charge that the defect held. A relaxation stops, often at its first step in the second functional, once it is predicted to gain under 4 meV more in the first or 8 meV in the second, and that gain is counted. One that runs out of steps may have up to 50 meV left. The size correction (after Kumagai and Oba) uses a static permittivity of 10.0.", "Only the nearest neighbours are listed, so longer bonds may be left out.", "A shallow level's depth isn't the hybrid's own, since the model takes its mass and permittivity from the study in r²SCAN.", "The remaining notes are on the crystal's structure and ground state.", "Without spin–orbit coupling, a narrow gap in r²SCAN+rVV10 of a compound of Sb, Te, Hg or Tl can be too wide as well as too narrow.", "With spin–orbit coupling a gap in r²SCAN+rVV10 is usually too narrow, so it needn't be nearer the real one than the gap without."], "structure": {"cell": {"a": 6.148, "c": 12.239}, "sites": [["Cd", "8i", 0.2318, 0.2318, 0.6266], ["Te", "2a", 0, 0, 0], ["Se", "4d", 0, 0.5, 0.25], ["S", "2b", 0, 0, 0.5]], "relaxed_in": "r²SCAN+rVV10", "starting_structure": "a calculated one from the Alexandria database"}, "values": {"host_band_gap_eV": 1.56, "stable_charges": [1, 0], "transition_levels": [{"charges": "+1/0", "above_valence_band_eV": 1.54, "below_conduction_band_eV": 0.02, "kind": "shallow donor"}]}, "ground_state": {"method": "r²SCAN+rVV10", "program": "our DFT code", "energy_above_hull_meV_per_atom": 11, "magnetic_order": "none"}, "notes_on_the_results": {"notes": ["VASP then ran HSE06 on three of the defect's structures and on the perfect cell, with the atoms held. Those are the states that were stable in r²SCAN or might become so, and the hybrid hasn't tested any other charge. The valence-band top is the perfect cell's highest level, moved by r²SCAN's step from its k-point to the true top, and the gap of 1.6 eV is HSE06's by our DFT code. These values leave out spin–orbit coupling, which narrows the ground state's gap by 0.12 eV.", "As the Fermi level rises through the gap, the defect's charge goes from +1 to 0. (+1/0) is shallow: no deeper state of its electron was found, and a hydrogen-like model with a calculated band mass of 0.12 free-electron masses binds it by roughly 0.016 eV. No negative state was found to be stable in the gap (though the crossing (+1/−1) lies only 0.15 eV inside the conduction band).", "Counting from the valence-band top, the study from r²SCAN+rVV10's energies, in the same gap, has (+1/−1) at 1.49 eV.", "At a charge of +1, it has 3 Cd at 2.36 to 2.39 Å, where Se had 4 Cd at 2.65 Å (of which 1 Cd is now 3.87 Å away), and lies 0.6 Å off the site."], "on_the_method": {"known_error": "Twenty donors' levels were 0.13 eV from measured ones on average, but the eight deeper than 0.1 eV were 0.3 off and the worst 1.2."}}, "run_times": {"this_property": ["Our DFT code, r²SCAN single point, 2 runs (8 atoms): 5 s (36 k-points) and 15 s (200 k-points) on 4 vCPUs (AMD EPYC).", "Our DFT code, r²SCAN single point with band energies, 2 runs (8 atoms, 36 k-points): 4 s (bands at 3 k-points) and 19 s (bands at 49 k-points) on 4 vCPUs.", "Our DFT code, HSE06 single point (8 atoms, 75 k-points): 49 s on 16 vCPUs (AMD EPYC).", "Our DFT code, r²SCAN single point with band energies (8 atoms, 75 k-points, bands at 4 k-points): 10 s on 4 vCPUs (AMD EPYC).", "Our DFT code, r²SCAN DFPT Γ-point phonons, permittivity and Born charges with their ground state (8 atoms, 5×5×5 k-mesh, 7×7×7 k-mesh for the density and further k-points of its own for the field's response): 66 s on 16 vCPUs (AMD EPYC).", "pydefect, finite-size charge corrections, 12 runs: 2 to 3 s each on 4 vCPUs (AMD EPYC), summing to 26 s.", "Its runs, timed or not, include those on the perfect crystal, and the semilocal search for the defect's structures."]}}